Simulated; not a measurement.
{"formula": "Ba3In2Sb4", "space_group": "C2/m", "property": "Bader charges", "method": {"name": "r²SCAN+rVV10, with Bader's analysis of the density", "program": "our DFT code", "known_error": "In our tests on over 100 crystals, our DFT code's and VASP's mean charges of an element differed by 0.01 e in the median, and by about 0.3 e at most, in perchlorates, where our DFT code's match a calculation with all the electrons."}, "notes": ["Sites are numbered by element in the order of the structure's list, and are given only where an element's atoms differ by 0.05 e or more.", "A Bader charge is not an oxidation state: in a salt it's usually smaller, and in an alloy it also counts how the atoms share the space.", "Our own script averages the atoms' charges, and gives any maximum of the density on a bond between two like atoms of a non-metal or metalloid to those atoms.", "Electrons between the atoms, as in an electride, count as an atom's unless the density has a maximum there.", "The values leave out spin–orbit coupling."], "caution": "The crystal's structure or ground state is in some doubt; see the notes after the results.", "structure": {"cell": {"a": 15.607, "b": 4.701, "c": 10.699, "beta": 123.57}, "sites": [["Ba", "2a", 0, 0, 0], ["Ba", "4i", 0.3747, 0, 0.2767], ["In", "4i", 0.3186, 0, 0.6589], ["Sb", "4i", 0.0975, 0, 0.4078], ["Sb", "4i", 0.3134, 0, 0.9144]], "relaxed_in": "r²SCAN+rVV10", "starting_structure": "a calculated one from the Alexandria database"}, "values": {"mean_charges_e": {"Ba": 1.31, "In": 0.38, "Sb": -1.17}, "charges_of_unlike_sites_e": {"Sb1": -1.08, "Sb2": -1.26}, "mean_basin_volumes_Å3": {"Ba": 30.2, "In": 26.6, "Sb": 45.8}}, "ground_state": {"method": "r²SCAN+rVV10", "program": "our DFT code", "energy_above_hull_meV_per_atom": 36, "magnetic_order": "none"}, "notes_on_the_results": {"notes": ["The remaining notes are on the crystal's structure and ground state.", "Another structure of this formula, one from Alexandria in space group Pnnm, lies 25 meV per atom below the crystal."]}, "run_times": {"this_property": ["Our DFT code, r²SCAN+rVV10 single point with Bader charges (9 atoms, 288 k-points): 19 s on 16 vCPUs (Intel Xeon)."]}}